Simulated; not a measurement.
{"formula": "Nd(IO3)3", "space_group": "P2_1/c", "property": "point defect", "of": {"defect": "interstitial O"}, "method": {"name": "DD-RSH-CAM supercell at one k-point, with the atoms held where r²SCAN left them after a search in PBEsol, and corrected for its size", "program": "VASP 6.6.1, with our DFT code for the band gap and the permittivities, and pydefect 0.10.1 for the correction"}, "notes": ["Charges from +2 to −2 were calculated, in a supercell of 104 atoms whose images lie 10.7 Å apart. There, at one mean-value k-point, away from Γ, VASP relaxed 18 defect structures with PBEsol, and then, with r²SCAN, the best at each charge that the defect held. A relaxation stops, often at its first step in the second functional, once it is predicted to gain under 4 meV more in the first or 8 meV in the second, and that gain is counted. One that runs out of steps may have up to 50 meV left. The size correction (after Kumagai and Oba) uses a static permittivity of 8.8 to 15.2 by axis.", "Each charge's spin was chosen at a k-point that splits degenerate levels, and in PBEsol unless another came close there, so a higher one may be the true one. Only its likeliest places were calculated, so a lower one may have been missed. Only the nearest neighbours are listed, so longer bonds may be left out.", "In our tests on nine oxides of Zn, Cd or main-group metals, DD-RSH-CAM's gap was always wider than the measured one, by 0.7 eV on average. So this gap may be too wide, and levels may lie nearer one edge or both than is given.", "The remaining notes are on the crystal's structure and ground state.", "Nd is calculated as trivalent, with its 4f electrons held in the core, so their moment and levels are left out. Its PAW file is pslibrary's, regenerated with an added f projector that was set by agreement with VASP.", "The gap in r²SCAN is usually too narrow, but the 4f levels that are left out, above all Pr's and Tb's, can really lie inside a wide gap, and make the real one narrower still.", "The ground state's values with spin–orbit coupling are our DFT code's without it, plus the changes that VASP finds in r²SCAN, since our DFT code can't add it with our PAW files that hold 4f electrons in the core."], "caution": "Some of these results are doubtful; see the notes after them.", "values": {"host_band_gap_eV": 6.31, "stable_charges": [2, 0, -2], "transition_levels": [{"charges": "+2/0", "above_valence_band_eV": 2.24, "below_conduction_band_eV": 4.07}, {"charges": "0/-2", "above_valence_band_eV": 3.33, "below_conduction_band_eV": 2.97}]}, "structure": {"cell": {"a": 8.866, "b": 5.947, "c": 16.839, "beta": 114.56}, "sites": [["Nd", "4e", 0.1396, 0.2313, 0.0996], ["I", "4e", 0.0703, 0.1863, 0.3507], ["I", "4e", 0.3591, 0.6393, 0.5225], ["I", "4e", 0.4168, 0.5916, 0.801], ["O", "4e", 0.0609, 0.0528, 0.703], ["O", "4e", 0.0931, 0.0894, 0.458], ["O", "4e", 0.0952, 0.609, 0.67], ["O", "4e", 0.1349, 0.5975, 0.4911], ["O", "4e", 0.3338, 0.5892, 0.8829], ["O", "4e", 0.3428, 0.1834, 0.2548], ["O", "4e", 0.3595, 0.0859, 0.9471], ["O", "4e", 0.3702, 0.5003, 0.1329], ["O", "4e", 0.4028, 0.0304, 0.1194]], "relaxed_in": "r²SCAN", "starting_structure": "a calculated one from the Materials Project"}, "ground_state": {"method": "r²SCAN", "program": "our DFT code", "energy_above_hull_meV_per_atom": 0, "magnetic_order_without_4f_moments": "none"}, "notes_on_the_results": {"notes": ["VASP then ran DD-RSH-CAM on five of the defect's structures and on the perfect cell, with the atoms held. Those are the states that were stable in r²SCAN or might become so, and the hybrid hasn't tested any other charge. The valence-band top is the perfect cell's highest level, moved by r²SCAN's step from its k-point to the true top, and the gap of 6.3 eV is DD-RSH-CAM's by our DFT code. These values leave out spin–orbit coupling, which narrows the ground state's gap by 0.09 eV. The 4f electrons of Nd are held in the core, so any band edge, level or trapping that they would bring is left out. DD-RSH-CAM's share of exact exchange falls from 100% at short range to 25% at long range, which is the inverse of the crystal's electronic permittivity, and is half way between at 0.4 Å.", "As the Fermi level rises through the gap, the defect's charge goes from +2 to 0, then −2. (+2/0) lies 2.24 eV above the valence-band top and 4.07 eV below the conduction-band bottom. It takes more than one electron at once (negative U), and there the charge +1 lies 0.11 eV higher. (0/−2) lies 3.33 eV above the valence-band top and 2.97 eV below the conduction-band bottom. It takes more than one electron at once (negative U), and there the charge −1 lies 0.29 eV higher.", "Counting from the valence-band top, the study from r²SCAN's energies, in HSE06's gap of 4.9 eV, has (+2/+1) at 1.29 eV; (+1/0) at 1.43 eV; (0/−2) at 2.40 eV. That puts (+2/+1) 3.62 eV, (+1/0) 3.47 eV and (0/−2) 2.50 eV below HSE06's conduction-band bottom.", "At a charge of −2, it has 2 I at 1.94 to 2.29 Å and 1 Nd at 2.48 Å, and one O atom has moved 0.7 Å away from it. At a charge of 0, it has 1 O at 1.48 Å. At a charge of +2, with two unpaired electrons and 95% of the atoms' spin on two O, it has 1 O at 1.24 Å, and one I atom has moved 1.0 Å away from it.", "At a charge of +2, DD-RSH-CAM leaves a force of 4.4 eV/Å, net of any in the perfect cell, on an atom, so that state might gain up to some tenths of an eV by relaxing."], "on_the_method": {"known_error": "This sort of defect wasn't checked systematically, but donors' levels deeper than 0.1 eV were 0.4 eV from measured ones on average, and anion vacancies' 0.2 eV."}}, "run_times": {"this_property": ["Our DFT code, r²SCAN DFPT permittivity and Born charges with their ground state (52 atoms, 12 k-points, 48-point k-mesh for the field's response in a reduced basis): 26 min on 16 vCPUs (Intel Xeon).", "Our DFT code, RPA@r²SCAN dielectric matrix at one q-point with its ground state (52 atoms, 2 k-points, 3,368 empty bands, 100 eV screening cutoff): 7.7 min on 16 vCPUs (Intel Xeon).", "Our DFT code, DD-RSH-CAM single point (52 atoms, 8 k-points): 5.5 min on 32 vCPUs (Intel Xeon).", "Our DFT code, DD-RSH-CAM's screened stand-in single point with band energies (52 atoms, 8 k-points, bands at 2 k-points): 6.6 min on 32 vCPUs (Intel Xeon).", "Our DFT code, r²SCAN single point (52 atoms, 12 k-points): 10 s on 16 vCPUs (AMD EPYC).", "Our DFT code, HSE06 single point with band energies (52 atoms, 8 k-points, bands at 2 k-points): 5.0 min on 32 vCPUs (Intel Xeon).", "Our DFT code, r²SCAN single point with band energies (52 atoms, 30 k-points, bands at 4 k-points): 18 s on 16 vCPUs (Intel Xeon).", "Our DFT code, r²SCAN DFPT Γ-point phonons, permittivity and Born charges with their ground state (52 atoms, 12 k-points, 48-point k-mesh for the field's response in a reduced basis): 86 min on 16 vCPUs (AMD EPYC).", "pydefect, finite-size charge corrections, 21 runs: 2 to 4 s each on 4 vCPUs, summing to 55 s.", "Its runs, timed or not, include those on the perfect crystal, and the semilocal search for the defect's structures."]}}